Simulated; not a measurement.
{"film": "amorphous In–Ga–Zn oxide (In:Ga:Zn = 3:1:1)", "defect": "two H in an oxygen vacancy", "method": "Plane-wave PAW DFT in VASP 6.6.1, with the potentials In_d, Ga_d_GW, Zn, O and H, at 450 eV, in a periodic amorphous cell of about 72 metal atoms, made self-consistent at the one k-point (¼, ¼, ¼). Each run begins with a rough one in PBEsol, which in a charged cell gives a BRMIX warning, as it starts from neutral atoms. Every run is a single point at a structure that r²SCAN relaxed in our DFT code, in a cell that a learned potential had quenched. A defect's structure is a minimum from a search about one site. It needn't be the lowest there, nor its charge the stable one. The cell has one defect for about 100 O, and a uniform background cancels any charge. Its O are matched to the perfect film's by the least movement, which also names any vacant site, and a distance from the defect is from the nearest of that site and its H. r²SCAN and LAK are meta-GGAs, and HSE06 is a screened hybrid. A quadrupole coupling, as NMR sees it, is C_Q = eQV_zz/h, where V_zz is the largest principal value in size of the electric field gradient at the nucleus, with the atoms at rest and no spin. η is that tensor's asymmetry, from 0 to 1, and near 1 the sign of C_Q means little. Q is 2.85783 for ²H, −25.58 for ¹⁷O, 772 for ¹¹⁵In, 107 for ⁷¹Ga and 122 for ⁶⁷Zn, in mb (Pyykkö, Mol. Phys. 116, 1328, 2018), the last good to 8%. The cores are frozen, so their polarisation is left out. The atoms described are any H, any hydroxyl's O, the nearest metal to any H on metal and, where electrons are trapped, the nearby metal or pair of metals whose spheres gain most s electrons in r²SCAN. Beside an H, those must also match the metals that hold the electrons in our DFT code. If that leaves no O or no metal, the most changed one is added, which is that within 4 Å whose 1s level the defect moves most, up or down. In, Ga and Zn count as bonded to O within 2.65, 2.35 and 2.5 Å, and to H within 2.45, 2.2 and 2.25, and H to O within 1.3.", "film's_making": "The film is modelled by 8 cubic, periodic and stoichiometric cells of 168 atoms, with no surface and no hydrogen of their own. A learned potential cooled each from a melt, at 10 K/ps from 1,900 to 700 K, at no pressure. r²SCAN relaxed the cells to zero pressure, though a cube keeps a shear stress of about 1 GPa, and aged them: it put a vacancy (neutral, and +2) or a proton at each O, or a hydride beside each metal atom, relaxed, undid that and relaxed again, and kept any form that was over 0.04 eV lower with no O–O or metal–metal bond. A wider search can still find lower ones. A sputtered or ALD film isn't made so, and its structure may differ.", "known_errors": "Against PySCF's r²SCAN with all electrons in 11 small molecules, the gradients at In, Ga and Zn were on average 10 to 12% too small with the usual potentials, and 2 to 4% with semicore ones, which free the next s and p shells. With either they were about 4% too small at O, and 3% too large at H. In four cells of amorphous InGaZnO₄, semicore potentials raised In's by 10%, Ga's by 9% and Zn's by 4%. No value here is corrected for that. In five defects' cells with the usual potentials, a cutoff of 600 eV or four k-points moved an element's in r²SCAN by under 1% on average. No larger cell was tried, and no second code has repeated a film.", "lab_check": "Against seven measured couplings of Zn, Ga and O in crystalline oxides and hydroxides, r²SCAN's median miss was 20%, which misses our bar of 15%, LAK's 20% and HSE06's 18%. r²SCAN's were 20 to 26% too small at three Ga, 43% at the one Zn, and up to 17% too large at three O. With semicore potentials, which we tried afterwards, its median miss was 18%. We found none at In or H, or in a film.", "series": "Quadrupole couplings: pairs of H in oxygen vacancies in amorphous In–Ga–Zn oxide (In:Ga:Zn = 3:1:1)", "cell": {"name": "cell 3, site 136", "atoms_with_no_defect": "In42 Ga14 Zn14 O98", "side_Å": 13.0, "film's_density_g/cm³": 6.27}, "charge": "0", "hydrogen_is": "two H on metals", "metals_about_the_vacant_site_in_the_perfect_film": "In3Ga", "atoms_within_4_Å_of_the_defect_or_described_below,_by_their_numbers_in_this_cell,_xyz_in_Å": "the vacant site: 0.57 -1.38 -1.16; H 167: 0.00 0.00 0.00; H 168: 0.53 -1.93 -1.11; Ga 50: 1.32 -1.93 0.36; In 39: 0.11 1.23 -1.16; In 37: 0.02 -3.22 -2.44; O 78: 1.83 -0.39 1.39; O 74: -0.45 -2.04 1.35; Zn 56: 0.05 -0.40 2.46; O 124: 2.97 -1.83 -0.57; O 86: -2.48 -0.21 -0.46; In 10: 2.90 -1.01 -2.47; O 145: -0.99 1.15 2.24; O 140: 2.20 -3.01 -3.02; O 129: 2.27 0.93 -1.43; O 135: -1.93 -3.35 -1.26; O 73: -1.16 -1.70 -3.50; O 90: 0.25 -4.88 -1.21; O 77: -0.48 2.97 -0.01; O 127: 1.73 -3.53 1.26; In 21: -2.34 -2.07 0.36; O 148: -0.91 0.98 -2.94; In 6: -2.86 0.87 1.32; Zn 61: 3.18 0.69 0.29; O 159: 1.80 -0.12 -3.94; In 12: -2.61 -0.30 -2.61; In 11: 0.03 2.94 2.20; In 25: -0.10 -0.33 -4.70", "nuclei": [{"nucleus": "²H of atom 167", "is": "an H on metal", "neighbours_(and_how_many_O_each_metal_has)": "In at 1.70 Å (3 O); nearest O at 2.33 and 2.49 Å; H at 2.29 Å", "C_Q_MHz": {"r²SCAN": 0.073, "LAK": 0.076, "HSE06": 0.074}, "η": {"r²SCAN": 0.1, "LAK": 0.1, "HSE06": 0.1}}, {"nucleus": "²H of atom 168", "is": "an H on metal", "neighbours_(and_how_many_O_each_metal_has)": "Ga at 1.66 Å (4 O), In at 1.92 Å (5 O); nearest O at 2.50 and 2.65 Å; H at 2.29 Å", "C_Q_MHz": {"r²SCAN": 0.074, "LAK": 0.076, "HSE06": 0.076}, "η": {"r²SCAN": 0.14, "LAK": 0.13, "HSE06": 0.14}}, {"nucleus": "¹⁷O of atom 86", "is": "the most changed O within 4 Å", "neighbours_(and_how_many_O_each_metal_has)": "In at 2.04 Å (5 O), In at 2.11 Å (5 O), In at 2.15 Å (6 O)", "from_the_defect_Å": 2.53, "in_the_perfect_film": "In at 2.12 Å (5 O), In at 2.19 Å (5 O), In at 2.20 Å (5 O), In at 2.29 Å (6 O)", "moved_from_there_Å": 0.5, "in_the_perfect_film_in_r²SCAN": {"C_Q_MHz": 2.89, "η": 0.57}, "C_Q_MHz": {"r²SCAN": 5.72, "LAK": 5.36, "HSE06": 5.98}, "η": {"r²SCAN": 0.37, "LAK": 0.37, "HSE06": 0.35}}, {"nucleus": "¹¹⁵In of atom 39", "is": "the nearest metal to an H on metal", "neighbours": "O at 2.06, 2.16 and 2.20 Å; H at 1.70 Å; nearest metal Zn at 3.02 Å", "from_the_defect_Å": 1.7, "in_the_perfect_film": "O at 2.09, 2.15, 2.17, 2.20 and 2.30 Å; nearest metal In at 3.20 Å", "moved_from_there_Å": 0.5, "in_the_perfect_film_in_r²SCAN": {"C_Q_MHz": 128, "η": 0.45}, "C_Q_MHz": {"r²SCAN": -366, "LAK": -363, "HSE06": -383}, "η": {"r²SCAN": 0.27, "LAK": 0.28, "HSE06": 0.28}}, {"nucleus": "⁷¹Ga of atom 50", "is": "the nearest metal to an H on metal", "neighbours": "O at 1.88, 1.90, 1.93 and 2.03 Å; H at 1.66 Å; nearest metal Zn at 2.89 Å", "from_the_defect_Å": 1.66, "in_the_perfect_film": "O at 1.85, 1.87, 1.89, 2.05 and 2.06 Å; nearest metal Zn at 2.90 Å", "moved_from_there_Å": 0.19, "in_the_perfect_film_in_r²SCAN": {"C_Q_MHz": 16.3, "η": 0.86}, "C_Q_MHz": {"r²SCAN": 5.4, "LAK": 5.5, "HSE06": 5.2}, "η": {"r²SCAN": 0.43, "LAK": 0.43, "HSE06": 0.4}}], "other_atoms_within_4_Å": {"columns": "the atom (and its neighbours), its distance from the defect in Å, C_Q in MHz in the perfect film in r²SCAN, the same here in r²SCAN, LAK and HSE06, and η here in r²SCAN", "rows": ["In 37 (5 O and 1 H, was 6 O) 1.92 -85 175 173 179 0.33", "O 78 (InGaZn2) 2.34 -1.95 -2.02 -2.01 -2.07 0.56", "O 74 (In2GaZn) 2.49 1.90 -1.70 -1.62 1.87 0.99", "Zn 56 (4 O) 2.50 -31.1 -27.0 -27.3 -28.4 0.41", "O 124 (InGa2) 2.50 4.72 5.42 5.10 5.58 0.28", "In 10 (5 O) 2.69 -348 -374 -372 -392 0.90", "O 145 (In2Zn) 2.70 5.25 6.00 5.67 6.18 0.14", "O 140 (In2Ga) 2.76 5.96 6.68 6.19 6.93 0.47", "O 129 (In3Zn) 2.84 2.48 1.94 1.81 2.09 0.93", "O 135 (In4) 2.85 1.91 1.81 -1.71 1.90 0.94", "O 73 (In3Zn) 2.93 2.18 1.84 1.74 2.01 0.24", "O 90 (In3) 2.97 5.03 4.78 4.33 5.06 0.43", "O 77 (In3Zn) 3.01 -3.02 -2.97 2.79 -3.18 0.97", "O 127 (InGa2) 3.10 4.92 4.92 4.55 5.13 0.66", "In 21 (5 O) 3.15 185 -190 -187 -201 0.32", "O 148 (In3Zn) 3.23 2.75 2.57 2.31 2.74 0.75", "In 6 (5 O) 3.26 -198 153 152 161 0.71", "Zn 61 (4 O) 3.27 35.4 29.2 29.8 29.3 0.08", "O 159 (In3, was In4) 3.29 3.82 4.79 4.42 5.04 0.94", "In 12 (6 O) 3.66 -211 -142 -139 -150 0.69", "In 11 (5 O) 3.67 -395 -301 -299 -321 0.56", "In 25 (5 O, was 6 O) 3.75 224 209 209 219 0.82"]}, "run_times": ["r²SCAN ground state, with core levels and field gradients, in VASP, 2 runs (168 to 169 atoms): 436 to 531 s each on 16 vCPUs (AMD EPYC, Intel Xeon).", "LAK ground state, with core levels and field gradients, in VASP (169 atoms): 3,115 s on 16 vCPUs (AMD EPYC).", "HSE06 ground state, with core levels and field gradients, in VASP (169 atoms): 2,771 s on 16 vCPUs (Intel Xeon)."]}